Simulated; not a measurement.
{"formula": "ScPSe3S", "space_group": "P-1", "property": "band gap", "method": {"name": "HSE06, without phonons or spin–orbit coupling, but for the values that name the coupling", "program": "dft", "known_error": "In our tests on 150 semiconductors to which it gave 1 to 4 eV, HSE06 missed the measured gap by 0.3 eV on average, and was up to about 1 eV too narrow in ionic ones."}, "notes": ["HSE06's band edges were sought on its k-mesh, at points where the ground state's bands lie at or near their edges, and where its own levels pointed to a narrower gap. So a place that symmetry doesn't fix is usually taken from those bands, and is only rough.", "Coordinates of k are in the reciprocal axes of the conventional cell."], "caution": "The crystal's structure or ground state is in some doubt; see the notes after the results.", "values": {"band_gap_eV": 1.85, "gap_type": "indirect", "valence_top_at": "zone-boundary point k = (0.5, 0, 0)", "conduction_bottom_at": "near k = (0.05, 0.04, 0.25)", "least_direct_gap_eV": 1.97, "least_direct_gap_at": "Γ", "band_gap_with_spin_orbit_eV": 1.84}, "structure": {"cell": {"a": 6.48, "b": 6.682, "c": 6.927, "alpha": 84.7, "beta": 88.02, "gamma": 80.59}, "sites": [["Sc", "2i", 0.2011, 0.1986, 0.0659], ["P", "2i", 0.3123, 0.7652, 0.8136], ["Se", "2i", 0.0771, 0.0421, 0.7405], ["Se", "2i", 0.4099, 0.2683, 0.373], ["Se", "2i", 0.4096, 0.7825, 0.1144], ["S", "2i", 0.1223, 0.5477, 0.8011]], "relaxed_in": "r²SCAN+rVV10", "starting_structure": "a calculated one from the Open Quantum Materials Database"}, "ground_state": {"method": "r²SCAN+rVV10", "program": "dft", "energy_above_hull_meV_per_atom": 8, "band_gap_eV": 1.26, "magnetic_order": "none"}, "notes_on_the_results": {"notes": ["The gap with spin–orbit coupling is HSE06's, less the 0.01 eV that the coupling takes from the gap in r²SCAN on this structure.", "The remaining notes are on the crystal's structure and ground state.", "Another structure of this formula, one from OQMD in space group P-1 too but with its atoms arranged differently, lies 7 meV per atom below the crystal."]}, "run_times": {"this_property": ["HSE06 single point with band energies (12 atoms, 60 k-points, bands at 6 k-points): 23 s on 32 vCPUs (AMD EPYC).", "r²SCAN single point (12 atoms, 36 k-points): 12 s on 4 vCPUs (AMD EPYC).", "r²SCAN single point (12 atoms, 144 k-points): 9 s on 16 vCPUs (AMD EPYC).", "r²SCAN single point with band energies (12 atoms, 36 k-points, bands at 125 k-points): 15 s on 16 vCPUs (AMD EPYC).", "r²SCAN single point with band energies, 2 runs (12 atoms, 36 k-points): 14 s (bands at 15 k-points) and 19 s (bands at 30 k-points) on 4 vCPUs (AMD EPYC).", "r²SCAN+SOC single point with band energies (12 atoms, 36 k-points, with a search for the band edges over many further k-points): 18 s on 16 vCPUs (AMD EPYC).", "Together these used 26 vCPU-minutes.", "Of these, the runs added for a study of the band edges with spin–orbit coupling (methods run: r²SCAN, r²SCAN+SOC) used 14 vCPU-minutes.", "A calculation may also rest on runs that weren't added for it."]}}